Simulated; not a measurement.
{"material": "rock-salt MgO with 1 Be for Mg in 16 formula units, as a (001) film clamped to the lattice of VN", "wanted": "its permittivity, soft modes and gap, as a capacitor's dielectric", "series": ["rock-salt MgO with 1 Be for Mg in 16 formula units, as a (001) film clamped to the lattice of an electrode: the electrode changes", "rock-salt MgO with 1 Be for Mg in 16 formula units, as a (hkl) film clamped to the lattice of VN: the film's plane changes", "rock-salt MgO with n times 1 Be for Mg, with its cations in a quasi-random order, as a (001) film clamped to the lattice of VN: the share changes"], "method": "Plane-wave PAW DFT in VASP 6.6.1 (a patched build, r10), at 0 K and without spin, in a neutral periodic cell, Mg₁₅BeO₁₆. It has a cutoff of 600 eV, mostly the GW potentials, a correction for Pulay stress, and 16 k-points, moved a quarter of a step off Γ. The learned potential PET-MAD searched for distortions from 33 shaken starts, and PBEsol relaxed its lowest minimum. Each functional relaxed the atoms and the lattice itself, and went on downhill wherever a vibration at Γ was unstable, alone or with a strain, whose stiffness was taken from the learned potential. So only distortions with this cell's period were tried. The film is a bulk cell with no surfaces, which can stretch and shear out of its plane. Its strain is counted from the stress-free cell's lattice in the same functional, with the shear that its dopants' order gives it, and is positive in tension. The electrode gives only its lattice, which is relaxed in that functional without spin. The misfit is between the two crystals' lattices, each averaged to its ideal phase's symmetry. Force constants are by central differences: along all 93 directions in PBEsol, and along the soft and polar ones (14 in r²SCAN+rVV10 and 9 in the LDA) in the others, with PBEsol's between the rest. Optical permittivities and Born charges are by perturbation theory, which VASP doesn't have for meta-GGAs. So each permittivity that is labelled r²SCAN+rVV10 has that functional's structure and forces, but PBEsol's optical part and Born charges on that structure. For fields of 1 MV/cm, the atoms are relaxed at fixed strain under the field's forces on their zero-field Born charges, with the symmetry that the field leaves. Gaps are on a finer mesh through Γ. A hybrid's is for the r²SCAN+rVV10 structure, as PBEsol's gap there plus the hybrid's change from it on a coarse mesh. The dielectric-dependent hybrid is PBE0 with its share of exact exchange set to 1 over PBEsol's mean optical permittivity there.", "definitions": "Permittivities are relative and at fixed strain, for one domain with classical ions at 0 K, and have no part from moving walls, hopping defects or carriers. a, b and c are the conventional axes of the ideal rock-salt structure, as this cell deforms them. Where it shears them, values along a, b and c are along the three perpendicular directions that lie nearest to them. A mean is a third of the trace. A numerical range is for every force constant being 0.1 eV/Å² stiffer or softer, and a permittivity is given as over a value where a direction that carries a dipole is too flat to resolve. The permittivity between two fields is the change in electric displacement over the change in field, each applied to the relaxed cell. An axis's soft mode is the lowest transverse vibration that gives at least a tenth of the ions' permittivity along it, or else the one that gives most. Where several give about a tenth, a slight change in the forces can change which that is. Even with no strain, a film's plane can split equal vibrations, and so their share. A negative frequency is an imaginary one. A polar distortion is one that allows a polarisation which the ions on their ideal sites wouldn't, and may be only a dopant's off-centring. Shifts are from the nearest ideal sites, less the anions' mean shift. Their polarisation has no part from the electrons, and includes that of the atoms that move around a dopant or vacancy, which isn't ferroelectricity. Space groups hold within 0.012 Å, and coordinations are Hoppe's effective ones. A cell's framework is the bonds of the cations on Mg's sites, up to 1.3 times each one's mean length. The cell counts as its phase while it keeps most of the ideal framework's bonds, gains few others, and keeps roughly its shape, so it may be tilted, distorted, or rebuilt around a dopant.", "known_errors": ["Against measurements, where the first method is judged by marks that were set beforehand. In these checks alone, a cell with any polar distortion counts as having a 1/ε of 0, since none of the measured crystals is ferroelectric.", "1/ε of rock-salt oxides at room temperature, in r²SCAN+rVV10, PBEsol and the LDA: 4 values are off by a mean 20%, 32% and 29%, or with signs −18%, −32% and −27% (mark 20%). That passes.", "1/ε between undoped oxides or their axes, in r²SCAN+rVV10, PBEsol and the LDA: 20 changes are off by 23%, 24% and 26% of their mean size (mark 50%); the sign is right in 20, 20 and 20 of 20 (mark 80%). That passes. Scored again afterwards, with each polar cell's own permittivity: 20 changes are off by 24%, 26% and 26% of their mean size; the sign is right in 20, 19 and 20 of 20.", "1/ε with doping or alloying, in rutile, perovskites and MgO, where Al in rutile has only a sign, in r²SCAN+rVV10, PBEsol and the LDA: 7 changes are off by 132%, 122% and 136% of their mean size (mark 50%); the sign is right in 8, 5 and 7 of 10 (mark 80%). That misses. Scored again afterwards, with each polar cell's own permittivity: 7 changes are off by 62%, 72% and 63% of their mean size; the sign is right in 8, 6 and 7 of 10.", "Anatase's soft mode under strain, with no measurement on strained rutile, in r²SCAN+rVV10, PBEsol and the LDA: 3 changes are off by 113%, 121% and 62% of their mean size (mark 50%); the sign is right in 3, 3 and 3 of 3 (mark 100%). That misses.", "The permittivity in a field has no check against measurements for such oxides.", "Undoped oxides' soft modes at room temperature, in r²SCAN+rVV10, PBEsol and the LDA: 11 values are off by a mean 17%, 27% and 15%, or with signs −14%, −27% and −9% (mark 15%). That misses.", "Lattice constants from rutile to RuO₂, IrO₂ and SnO₂, in r²SCAN+rVV10, PBEsol and the LDA: 6 changes are off by 10%, 17% and 16% of their mean size (mark 20%); the sign is right in 6, 6 and 6 of 6 (mark 100%). That passes.", "Undoped oxides' lattice constants at room temperature, in r²SCAN+rVV10, PBEsol and the LDA: 12 values are off by a mean 0.2%, 0.3% and 1.2%, or with signs −0.2%, −0.3% and −1.2% (mark 0.5%). That passes.", "Undoped oxides' optical permittivity, which for the first method is PBEsol's on its structure, in r²SCAN+rVV10, PBEsol and the LDA: 7 values are off by a mean 15%, 16% and 15%, or with signs 15%, 16% and 15% (mark 10%). That misses.", "Undoped oxides' gaps, mostly optical ones, in HSE06, the dielectric-dependent hybrid, r²SCAN+rVV10, PBEsol and the LDA: 18 values are off by a mean 8%, 6%, 29%, 42% and 40%, or with signs −2.6%, 3.0%, −29%, −42% and −40% (mark 10%); 11 changes are off by 38%, 20%, 38%, 48% and 43% of their mean size (mark 50%); the sign is right in 10, 11, 10, 9 and 10 of 11 (mark 80%). That passes.", "Measured films of about Mg₁₃Be₃O₁₆ have a permittivity of 18 (Lee and others), nearly twice MgO's, which this method misses: r²SCAN+rVV10 gives about 9.6, against MgO's 9.5.", "A finer k-mesh moved a soft mode's force constant by up to 0.1 eV/Å² in rutile, anatase and SrTiO₃, which is about 3% of a permittivity of 100, and 30% of one of 1,000. Equivalent axes can differ by as much. Four cases were repeated whole on finer meshes, which moved their gaps by under 1%.", "In the first 63 repeats in Quantum ESPRESSO, with other potentials, PBEsol's 1/ε differed by a median 3%. Soft crystals differed more: KTaO₃'s permittivity was about 330 here and 2,500 there, and BaO's 109 and 75.", "A doped cell is one arrangement, and not an average over them. So the arrangement, and the cell's shape, can decide the sign of a change, and of a trend with the share.", "The learned potential slightly favours polar forms. Of the first 135 cells that were searched again from another seed, two ended lower, by 1 and 4 meV per formula unit. "], "static_permittivity_normal_to_the_film": {"r²SCAN+rVV10": 11.7, "PBEsol": 14.5, "LDA": 12.7}, "static_permittivity_along_a_b_c": {"r²SCAN+rVV10": [9.06, 9.06, 11.7], "PBEsol": [10.9, 10.9, 14.5], "LDA": [10.5, 10.5, 12.7]}, "mean_static_permittivity": {"r²SCAN+rVV10": 9.95, "PBEsol": 12.1, "LDA": 11.3}, "principal_static_permittivities": {"r²SCAN+rVV10": [8.66, 9.39, 11.8], "PBEsol": [10.1, 11.4, 14.8], "LDA": [9.86, 10.9, 13.0]}, "optical_permittivity_along_a_b_c": {"PBEsol on the r²SCAN+rVV10 structure": [3.14, 3.14, 3.2], "PBEsol": [3.13, 3.13, 3.23], "LDA": [3.08, 3.08, 3.16]}, "normal to the film": {"static_permittivity's_numerical_range": {"r²SCAN+rVV10": [11.6, 11.8], "PBEsol": [14.4, 14.7], "LDA": [12.6, 12.8]}, "permittivity_between_fields_of_±1_MV_per_cm": {"r²SCAN+rVV10": 11.7, "PBEsol": 14.5, "LDA": 12.7}, "polarisation_gained_in_each_field_uC_per_cm2": {"r²SCAN+rVV10": [0.95, 0.95], "PBEsol": [1.19, 1.21], "LDA": [1.03, 1.04]}, "energy_stored_in_each_field_J_per_cm3": {"r²SCAN+rVV10": [0.47, 0.47], "PBEsol": [0.59, 0.6], "LDA": [0.51, 0.52]}}, "soft_mode_along_a_b_c_per_cm": {"r²SCAN+rVV10": [419, 419, 357], "PBEsol": [160, 160, 317], "LDA": [169, 169, 348]}, "its_share_of_the_ions'_permittivity": {"r²SCAN+rVV10": [0.15, 0.15, 0.38], "PBEsol": [0.21, 0.21, 0.16], "LDA": [0.2, 0.2, 0.32]}, "the_cell's_lowest_and_highest_optical_vibration_per_cm": {"PBEsol": [150, 670]}, "gap_eV": {"r²SCAN+rVV10": 5.85, "PBEsol": 4.89, "LDA": 5.26, "HSE06": 6.78, "dielectric-dependent hybrid": 8.22}, "dielectric-dependent_hybrid's_share_of_exact_exchange": 0.317, "space_group": {"r²SCAN+rVV10": "Cm, with a polar distortion", "PBEsol": "Cm, with a polar distortion", "LDA": "Cm, with a polar distortion"}, "a_b_c_A": {"r²SCAN+rVV10": [4.095, 4.095, 4.225], "PBEsol": [4.074, 4.074, 4.28], "LDA": [4.045, 4.045, 4.212]}, "angles_deg": {"r²SCAN+rVV10": [90.2, 89.8, 90.2], "PBEsol": [90.1, 89.9, 90.2], "LDA": [90.1, 89.9, 90.2]}, "volume_per_formula_unit_A3": {"r²SCAN+rVV10": 17.71, "PBEsol": 17.76, "LDA": 17.22}, "mean_polar_shift_of_Mg_along_a_b_c_A": {"r²SCAN+rVV10": [0.012, -0.012, 0.02], "PBEsol": [0.009, -0.009, 0.023], "LDA": [0.009, -0.009, 0.02]}, "polarisation_of_the_ions'_shifts_by_formal_charges_uC_per_cm2": {"r²SCAN+rVV10": 10.1, "PBEsol": 9.1, "LDA": 8.6}, "as_a_film": {"normal_along_a_b_c": [0.0, 0.0, 1.0], "electrode's_a_A": {"r²SCAN+rVV10": [4.095], "PBEsol": [4.074], "LDA": [4.045]}, "strain_of_a_that_sets_the_plane_percent": {"r²SCAN+rVV10": [-1.91], "PBEsol": [-2.92], "LDA": [-2.45]}, "mean_stress_in_the_plane_GPa": {"r²SCAN+rVV10": -6.9, "PBEsol": -10.1, "LDA": -9.3}, "energy_over_the_stress-free_cell_meV_per_formula_unit": {"r²SCAN+rVV10": 14.4, "PBEsol": 32.1, "LDA": 24.1}}, "what_explains_them_in_r²SCAN+rVV10": {"by_element": {"Mg": {"mean_bond_A": 2.067, "shortest_bond_A": 2.005, "coordination": 5.9, "largest_shift_A": 0.08, "mean_PBEsol_born_charge_along_a_b_c_e": [1.94, 1.94, 1.97]}, "Be": {"mean_bond_A": 1.694, "shortest_bond_A": 1.69, "coordination": 3.0, "largest_shift_A": 0.49, "mean_PBEsol_born_charge_along_a_b_c_e": [2.11, 2.11, 2.02]}, "O": {"largest_shift_A": 0.14, "mean_PBEsol_born_charge_along_a_b_c_e": [-1.95, -1.95, -1.97]}}, "framework's_bonds": {"ideal": 96, "lost": 3, "new": 0}, "valence_edge": {"over_the_mean_potential_at_the_oxygen_cores_eV": 121.44, "elements'_shares": {"O": 0.98}}, "conduction_edge": {"over_the_mean_potential_at_the_oxygen_cores_eV": 127.3, "elements'_shares": {"O": 0.5, "Mg": 0.43, "Be": 0.07}}}, "changes": {"from": "rock-salt MgO with 1 Be for Mg in 16 formula units, as a (001) film at 0% biaxial strain", "1000 over the static permittivity normal to the film": {"r²SCAN+rVV10": -16.7, "PBEsol": -26.6, "LDA": -21.6, "methods_agree_on_the_sign": "yes"}, "1000 over the mean static permittivity": {"r²SCAN+rVV10": -1.5, "PBEsol": -12.6, "LDA": -11.6, "methods_agree_on_the_sign": "yes"}, "the permittivity between fields of ±1 MV/cm normal to the film": {"r²SCAN+rVV10": 1.9, "PBEsol": 4.0, "LDA": 2.75, "methods_agree_on_the_sign": "yes"}, "the gap, in eV": {"r²SCAN+rVV10": 0.26, "PBEsol": 0.36, "LDA": 0.33, "HSE06": 0.26, "dielectric-dependent hybrid": 0.29, "methods_agree_on_the_sign": "yes"}}, "r²SCAN+rVV10_structure": {"cell_A": [[4.092, 4.083, 4.225], [4.083, 4.092, -4.225], [-4.108, 4.108, -4.241]], "fractional_positions": {"Mg": "0.2505 0.9959 0.7479; 0.0056 0.2490 0.2461; 0.0048 0.9998 0.0058; 0.9994 0.7454 0.7560; 0.9967 0.5033 0.4955; 0.5041 0.2495 0.7479; 0.2510 0.4944 0.2461; 0.2498 0.7487 0.5013; 0.4956 0.0044 0.4918; 0.7452 0.0055 0.2514; 0.7513 0.2502 0.5013; 0.7546 0.5006 0.7560; 0.4945 0.7548 0.2514; 0.5002 0.4952 0.0058; 0.7504 0.7496 0.0011", "Be": "0.2564 0.2436 0.9399", "O": "0.0009 0.9980 0.5040; 0.0205 0.2490 0.7658; 0.9898 0.5102 0.0005; 0.4807 0.0193 0.9955; 0.2504 0.9968 0.2530; 0.5020 0.4991 0.5040; 0.9968 0.7524 0.2527; 0.2510 0.4795 0.7658; 0.2501 0.2499 0.5008; 0.5032 0.2496 0.2530; 0.7501 0.0030 0.7525; 0.4970 0.7499 0.7525; 0.2499 0.7499 0.0006; 0.7476 0.5032 0.2527; 0.7501 0.2501 0.0006; 0.7500 0.7500 0.5009"}}, "run_times": ["a search with the learned potential PET-MAD, 3 runs (8 to 32 atoms): 43 to 52 s each on 16 vCPUs (AMD EPYC, Intel Xeon).", "PBEsol relaxation in VASP, 4 runs (32 atoms): 73 to 150 s each on 32 vCPUs (AMD EPYC, Intel Xeon).", "PBEsol forces on displaced atoms in VASP, 11 runs (32 atoms): 280 to 708 s each on 32 vCPUs (AMD EPYC, Intel Xeon).", "PBEsol relaxation in VASP, 3 runs (8 atoms): 245 to 1,305 s each on 16 vCPUs (AMD EPYC, Intel Xeon).", "r²SCAN+rVV10 relaxation in VASP, 3 runs (32 atoms): 254 to 1,234 s each on 32 vCPUs (AMD EPYC, Intel Xeon).", "PBEsol permittivity and Born charges by perturbation theory in VASP, 3 runs (32 atoms): 213 to 340 s each on 32 vCPUs (AMD EPYC, Intel Xeon).", "r²SCAN+rVV10 forces on displaced atoms in VASP, 13 runs (32 atoms): 277 to 506 s each on 32 vCPUs (AMD EPYC, Intel Xeon).", "r²SCAN+rVV10 relaxation in VASP, 3 runs (8 atoms): 906 to 1,260 s each on 16 vCPUs (AMD EPYC, Intel Xeon).", "r²SCAN+rVV10 relaxation under constant forces in VASP, 2 runs (32 atoms): 401 to 446 s each on 32 vCPUs (AMD EPYC).", "r²SCAN+rVV10 levels on a fine mesh in VASP (32 atoms): 102 s on 32 vCPUs (Intel Xeon).", "PBEsol relaxation under constant forces in VASP, 2 runs (32 atoms): 109 to 152 s each on 32 vCPUs (AMD EPYC).", "PBEsol levels on a fine mesh in VASP, 3 runs (32 atoms): 74 to 110 s each on 32 vCPUs (AMD EPYC, Intel Xeon).", "LDA relaxation in VASP, 2 runs (32 atoms): 69 to 99 s each on 32 vCPUs (Intel Xeon).", "LDA forces on displaced atoms in VASP, 4 runs (32 atoms): 50 to 420 s each on 32 vCPUs (AMD EPYC, Intel Xeon).", "LDA relaxation in VASP (8 atoms): 1,143 s on 16 vCPUs (Intel Xeon).", "LDA permittivity and Born charges by perturbation theory in VASP (32 atoms): 305 s on 32 vCPUs (AMD EPYC).", "LDA relaxation under constant forces in VASP, 2 runs (32 atoms): 100 to 122 s each on 32 vCPUs (AMD EPYC).", "LDA levels on a fine mesh in VASP (32 atoms): 100 s on 32 vCPUs (AMD EPYC).", "HSE06 single point in VASP, 2 runs (32 atoms): 477 to 1,023 s each on 32 vCPUs (AMD EPYC).", "dielectric-dependent hybrid single point in VASP (32 atoms): 579 s on 32 vCPUs (AMD EPYC)."]}